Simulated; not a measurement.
{"formula": "BeZnSn2As4", "space_group": "I-42m", "property": "large polarons", "method": {"name": "r²SCAN, by Fröhlich's model and Feynman's solution of it, from the band masses, the Born charges and the vibrations at Γ", "program": "dft", "known_error": "In our tests on six simple semiconductors and halides, the electrons' coupling lay within 20% of the value that follows from measurements in five (listed by Devreese, arXiv:cond-mat/0004497) and was half of it in CuCl (whose measured phonon we took from memory), and holes, edges of d or f bands and compounds of Pb, Bi or Po weren't tested."}, "notes": ["Spin–orbit coupling is left out. Where an edge is made of the levels of Sn or As, other than s levels, it can change that carrier's mass severalfold, and the other values change with the mass.", "Masses are in electron masses, at the polar phonons' energy from each band edge, and α is the Fröhlich coupling. The model leaves out short-range forces, which can trap a carrier whatever its α.", "Here k is in the reciprocal vectors of the cell that is given.", "The remaining notes are on the crystal's structure and ground state.", "With spin–orbit coupling a gap in r²SCAN is usually too narrow, so it needn't be nearer the real one than the gap without."], "caution": "Some of these results are doubtful; see the notes after them.", "values": {"electron_frohlich_coupling": 0.085, "electron_polaron_binding_meV": 2.5, "electron_polaron_mass_m_e": 0.13, "hole_frohlich_coupling": 0.117, "hole_polaron_binding_meV": 3.4, "hole_polaron_mass_m_e": 0.29, "mean_longitudinal_polar_phonon_meV": 29}, "structure": {"cell": {"a": 5.781, "c": 11.359}, "sites": [["Be", "2a", 0, 0, 0], ["Zn", "2b", 0, 0, 0.5], ["Sn", "4d", 0, 0.5, 0.25], ["As", "8i", 0.2364, 0.2364, 0.1066]], "relaxed_in": "r²SCAN", "starting_structure": "a calculated one from the Alexandria database"}, "ground_state": {"method": "r²SCAN", "program": "dft", "energy_above_hull_meV_per_atom": 4, "magnetic_order": "none"}, "notes_on_the_results": {"notes": ["ε∞ is 12.69 and ε₀ is 14.6, and 1/ε∞ − 1/ε₀, as a mean over directions, is 0.0104. The longitudinal polar modes that screen most lie between 14 and 60 meV. One mean stands for them only roughly.", "Electrons, at the zone-boundary point k = (0.5, 0.5, 0): the conductivity mass is 0.13, and α uses ⟨√m⟩² = 0.14. Summed over the polar modes, α is 0.08, and with a mean phonon of 29 meV the length √(ħ/2mω) is 31.2 Å. The polaron is bound by 2.5 meV, and its mass is 0.13. Another valley at Γ, 0.12 eV further from the gap, is left out.", "Holes, at Γ: the conductivity mass is 0.28, and α uses ⟨√m⟩² = 0.26, over 2 bands. Summed over the polar modes, α is 0.12, and with a mean phonon of 29 meV the length √(ħ/2mω) is 22.5 Å. The polaron is bound by 3.4 meV, and its mass is 0.29. With the band's anisotropy, the coupling is taken to add to the polaron's mass as α = 0.13 would in a round band. By direction and band, the masses run from about 0.047 to 1.7 or more, so one mass stands for them only roughly.", "With so narrow a calculated gap, ε∞ and a light band's mass can be far off, and the polarons' values with them.", "The remaining notes are on the crystal's structure and ground state.", "In r²SCAN, a gap as narrow as this crystal's is often half the real one, or less."]}, "run_times": {"this_property": ["r²SCAN DFPT Γ-point phonons, permittivity and Born charges with their ground state (8 atoms, 200 k-points, further k-points of its own for the field's response): 1.7 min on 16 vCPUs (AMD EPYC).", "r²SCAN single point with band energies, 4 runs (8 atoms, 147 k-points): from 11 s (bands at 3 k-points) to 25 s (bands at 49 k-points) on 4 vCPUs (AMD EPYC), summing to 68 s.", "Together these used 32 vCPU-minutes."]}}